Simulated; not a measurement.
{"formula": "C6H20N2O9Pt", "space_group": "P-1", "property": "electric field gradients and quadrupole couplings", "method": {"name": "r²SCAN+rVV10", "program": "dft", "known_error": "In our tests on 74 crystals, 83 quadrupole couplings of various elements lay typically 10% from the measured ones, and within 25% four times in five, though small ones can be far off."}, "notes": ["The gradients are for atoms at rest. Vzz is the tensor's principal value of largest size. A coupling is the size of eQVzz/h, for the isotope's tabulated quadrupole moment Q (Stone, IAEA, INDC(NDS)-0833, 2021). A site's number counts its element's sites in the structure's order.", "Spin–orbit coupling is left out, which can move the gradients at and beside Pt. In our tests it moved some heavy elements' by next to nothing, and Bi's in Bi₂Se₃ by over half.", "Our tests had no ²H, and no ¹⁴N in a molecule. Where water or a CH₃, NH₃ or NH₄ group turns, a measured coupling is an average, and can be far smaller.", "The remaining notes are on the crystal's structure and ground state.", "In a crystal of molecules, the gap in r²SCAN+rVV10 was typically 35 to 45% narrower than by G₀W₀ in our tests."], "caution": "Some of these results are doubtful; see the notes after them.", "structure": {"cell": {"a": 5.937, "b": 9.578, "c": 11.175, "alpha": 99.39, "beta": 98.42, "gamma": 87.33}, "sites": [["N", "2i", 0.1085, 0.1636, 0.4574], ["N", "2i", 0.2679, 0.6456, 0.5949], ["H", "2i", 0.0351, 0.3832, 0.9172], ["H", "2i", 0.0441, 0.0946, 0.3819], ["H", "2i", 0.1389, 0.3905, 0.6834], ["H", "2i", 0.1957, 0.2401, 0.4296], ["H", "2i", 0.1303, 0.6598, 0.9013], ["H", "2i", 0.1567, 0.4475, 0.3281], ["H", "2i", 0.1231, 0.0772, 0.1261], ["H", "2i", 0.2079, 0.5114, 0.1239], ["H", "2i", 0.1525, 0.1508, 0.0193], ["H", "2i", 0.1736, 0.5552, 0.5857], ["H", "2i", 0.2167, 0.1003, 0.509], ["H", "2i", 0.2279, 0.3082, 0.2395], ["H", "2i", 0.2548, 0.9645, 0.8216], ["H", "2i", 0.2526, 0.7074, 0.6774], ["H", "2i", 0.2841, 0.8751, 0.0283], ["H", "2i", 0.3784, 0.5627, 0.9475], ["H", "2i", 0.3552, 0.9206, 0.6303], ["H", "2i", 0.4393, 0.6204, 0.6], ["H", "2i", 0.4576, 0.2186, 0.9302], ["H", "2i", 0.4917, 0.8807, 0.8395], ["Pt", "2i", 0.1592, 0.7567, 0.458], ["C", "2i", 0.0861, 0.8492, 0.2159], ["C", "2i", 0.1501, 0.6096, 0.0904], ["C", "2i", 0.2545, 0.6421, 0.9797], ["C", "2i", 0.2671, 0.745, 0.1738], ["C", "2i", 0.3577, 0.778, 0.0574], ["C", "2i", 0.4575, 0.6951, 0.2655], ["O", "2i", -0.005, 0.5807, 0.3714], ["O", "2i", 0.0244, 0.0822, 0.8611], ["O", "2i", 0.036, 0.87, 0.3248], ["O", "2i", 0.2079, 0.1532, 0.1062], ["O", "2i", 0.2581, 0.361, 0.3218], ["O", "2i", 0.3457, 0.8845, 0.7869], ["O", "2i", 0.3337, 0.9257, 0.543], ["O", "2i", 0.3646, 0.3472, 0.7754], ["O", "2i", 0.4352, 0.6859, 0.3772]], "relaxed_in": "r²SCAN+rVV10", "starting_structure": "a measured one from the Crystallography Open Database"}, "values": {"sites": {"N1": {"Vzz_1e21_V_per_m2": 0.97, "asymmetry": 0.81, "Vzz_axis": "towards a neighbouring H", "isotope": "14N", "quadrupole_coupling_size_MHz": 0.481, "highest_NQR_line_MHz": 0.459}, "N2": {"Vzz_1e21_V_per_m2": -0.59, "asymmetry": 0.42, "Vzz_axis": "at 43° to the line to its nearest atom, an H", "isotope": "14N", "quadrupole_coupling_size_MHz": 0.294, "highest_NQR_line_MHz": 0.251}, "H1": {"Vzz_1e21_V_per_m2": 2.74, "asymmetry": 0.04, "isotope": "2H", "quadrupole_coupling_size_MHz": 0.189, "highest_NQR_line_MHz": 0.144}, "H2": {"Vzz_1e21_V_per_m2": 3.36, "asymmetry": 0.01, "isotope": "2H", "quadrupole_coupling_size_MHz": 0.232, "highest_NQR_line_MHz": 0.174}, "H3": {"Vzz_1e21_V_per_m2": 3.11, "asymmetry": 0.12, "isotope": "2H", "quadrupole_coupling_size_MHz": 0.215, "highest_NQR_line_MHz": 0.168}, "H4": {"Vzz_1e21_V_per_m2": 2.88, "asymmetry": 0.01, "isotope": "2H", "quadrupole_coupling_size_MHz": 0.199, "highest_NQR_line_MHz": 0.149}, "H5": {"Vzz_1e21_V_per_m2": 2.82, "asymmetry": 0.01, "isotope": "2H", "quadrupole_coupling_size_MHz": 0.195, "highest_NQR_line_MHz": 0.147}, "H6": {"Vzz_1e21_V_per_m2": 2.64, "asymmetry": 0.15, "isotope": "2H", "quadrupole_coupling_size_MHz": 0.182, "highest_NQR_line_MHz": 0.144}, "H7": {"Vzz_1e21_V_per_m2": 3.69, "asymmetry": 0.13, "isotope": "2H", "quadrupole_coupling_size_MHz": 0.255, "highest_NQR_line_MHz": 0.199}, "H8": {"Vzz_1e21_V_per_m2": 2.79, "asymmetry": 0.04, "isotope": "2H", "quadrupole_coupling_size_MHz": 0.193, "highest_NQR_line_MHz": 0.146}, "H9": {"Vzz_1e21_V_per_m2": 3.69, "asymmetry": 0.11, "isotope": "2H", "quadrupole_coupling_size_MHz": 0.255, "highest_NQR_line_MHz": 0.198}, "H10": {"Vzz_1e21_V_per_m2": 2.63, "asymmetry": 0.02, "isotope": "2H", "quadrupole_coupling_size_MHz": 0.182, "highest_NQR_line_MHz": 0.137}, "H11": {"Vzz_1e21_V_per_m2": 2.57, "asymmetry": 0.01, "isotope": "2H", "quadrupole_coupling_size_MHz": 0.178, "highest_NQR_line_MHz": 0.134}, "H12": {"Vzz_1e21_V_per_m2": 3.85, "asymmetry": 0.1, "isotope": "2H", "quadrupole_coupling_size_MHz": 0.266, "highest_NQR_line_MHz": 0.206}, "H13": {"Vzz_1e21_V_per_m2": 3.55, "asymmetry": 0.12, "isotope": "2H", "quadrupole_coupling_size_MHz": 0.246, "highest_NQR_line_MHz": 0.191}, "H14": {"Vzz_1e21_V_per_m2": 3.07, "asymmetry": 0.02, "isotope": "2H", "quadrupole_coupling_size_MHz": 0.212, "highest_NQR_line_MHz": 0.16}, "H15": {"Vzz_1e21_V_per_m2": 2.85, "asymmetry": 0.02, "isotope": "2H", "quadrupole_coupling_size_MHz": 0.197, "highest_NQR_line_MHz": 0.149}, "H16": {"Vzz_1e21_V_per_m2": 2.8, "asymmetry": 0.02, "isotope": "2H", "quadrupole_coupling_size_MHz": 0.194, "highest_NQR_line_MHz": 0.146}, "H17": {"Vzz_1e21_V_per_m2": 3.72, "asymmetry": 0.13, "isotope": "2H", "quadrupole_coupling_size_MHz": 0.257, "highest_NQR_line_MHz": 0.201}, "H18": {"Vzz_1e21_V_per_m2": 2.89, "asymmetry": 0.02, "isotope": "2H", "quadrupole_coupling_size_MHz": 0.2, "highest_NQR_line_MHz": 0.151}, "H19": {"Vzz_1e21_V_per_m2": 2.85, "asymmetry": 0.03, "isotope": "2H", "quadrupole_coupling_size_MHz": 0.197, "highest_NQR_line_MHz": 0.149}, "H20": {"Vzz_1e21_V_per_m2": 3.59, "asymmetry": 0.11, "isotope": "2H", "quadrupole_coupling_size_MHz": 0.248, "highest_NQR_line_MHz": 0.193}, "Pt": {"Vzz_1e21_V_per_m2": null}, "C1": {"Vzz_1e21_V_per_m2": 3.99, "asymmetry": 0.53}, "C2": {"Vzz_1e21_V_per_m2": 2.08, "asymmetry": 0.32}, "C3": {"Vzz_1e21_V_per_m2": -1.01, "asymmetry": 0.71}, "C4": {"Vzz_1e21_V_per_m2": -0.6, "asymmetry": 0.55}, "C5": {"Vzz_1e21_V_per_m2": 1.52, "asymmetry": 0.88}, "C6": {"Vzz_1e21_V_per_m2": 3.56, "asymmetry": 0.55}, "O1": {"Vzz_1e21_V_per_m2": -12.2, "asymmetry": 0.67, "isotope": "17O", "quadrupole_coupling_size_MHz": 7.54, "highest_NQR_line_MHz": 2.11}, "O2": {"Vzz_1e21_V_per_m2": -13.3, "asymmetry": 0.55, "isotope": "17O", "quadrupole_coupling_size_MHz": 8.24, "highest_NQR_line_MHz": 2.35}, "O3": {"Vzz_1e21_V_per_m2": 11.2, "asymmetry": 0.5, "isotope": "17O", "quadrupole_coupling_size_MHz": 6.91, "highest_NQR_line_MHz": 1.98}, "O4": {"Vzz_1e21_V_per_m2": -13.7, "asymmetry": 0.78, "isotope": "17O", "quadrupole_coupling_size_MHz": 8.48, "highest_NQR_line_MHz": 2.33}, "O5": {"Vzz_1e21_V_per_m2": -12.7, "asymmetry": 0.9, "isotope": "17O", "quadrupole_coupling_size_MHz": 7.87, "highest_NQR_line_MHz": 2.12}, "O6": {"Vzz_1e21_V_per_m2": -13.1, "asymmetry": 0.87, "isotope": "17O", "quadrupole_coupling_size_MHz": 8.12, "highest_NQR_line_MHz": 2.19}, "O7": {"Vzz_1e21_V_per_m2": -15.1, "asymmetry": 0.7, "isotope": "17O", "quadrupole_coupling_size_MHz": 9.32, "highest_NQR_line_MHz": 2.59}, "O8": {"Vzz_1e21_V_per_m2": -13.2, "asymmetry": 0.38, "isotope": "17O", "quadrupole_coupling_size_MHz": 8.15, "highest_NQR_line_MHz": 2.38}, "O9": {"Vzz_1e21_V_per_m2": 12.0, "asymmetry": 0.11, "isotope": "17O", "quadrupole_coupling_size_MHz": 7.43, "highest_NQR_line_MHz": 2.22}}}, "ground_state": {"method": "r²SCAN+rVV10", "program": "dft", "energy_above_hull_meV_per_atom": 150, "magnetic_order": "none"}, "notes_on_the_results": {"notes": ["In 10²¹ V/m², Vzz comes out as −12.7 (asymmetry 0.61) at Pt. That isn't given as a value, since it's what is left of large parts that cancel, on which our codes have disagreed.", "By Löwdin's projections, N1's p orbital along the axis of Vzz holds 1.38 electrons, and the two across it 1.43 each on average; N2's p orbital along the axis of Vzz holds 1.40 electrons, and the two across it 1.42 each on average. These counts move charge from anions to cations, so they compare only between sites with like neighbours, and to about 0.03 electron. In our tests an imbalance of under 0.2 electron followed the gradient poorly.", "Where the asymmetry is near 1, Vzz's sign and axis say little.", "The remaining notes are on the crystal's structure and ground state.", "The crystal's relaxation moved far from the starting structure."]}, "run_times": {"this_property": ["r²SCAN+rVV10 single point with electric field gradients (76 atoms, 72 k-points): 46 s on 16 vCPUs (Intel Xeon).", "r²SCAN+rVV10 single point (76 atoms, 72 k-points): 71 s on 16 vCPUs (Intel Xeon).", "Together these used 31 vCPU-minutes."]}}